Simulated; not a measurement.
{"formula": "Er4Si2O7S3", "space_group": "I4_1/amd", "property": "refractive index and optical absorption", "method": {"name": "r²SCAN by independent particles, moved to HSE06's gap, without excitons, local fields, phonons or spin–orbit coupling", "program": "our DFT code", "known_error": "We have no test with 4f electrons held in the core, and in our tests on 54 other crystals with direct gaps over 1.2 eV, it missed the refractive index measured below the gap by 3% on average."}, "notes": ["The 4f electrons of Er are held in the core, so every transition from or to them is missing, and the real crystal can absorb light below these onsets.", "The onsets share the error of HSE06's gap. In our tests on six semiconductors with 4f electrons in the core, HSE06's gap was narrower than the measured one, mostly an edge of absorption, by 0.35 eV on average and by up to 0.6.", "The remaining notes are on the crystal's structure and ground state.", "Er is calculated as trivalent, with its 4f electrons held in the core, so their moment and levels are left out. Its PAW file is pslibrary's, regenerated with an added f projector that was set by agreement with VASP.", "The gap in r²SCAN is usually too narrow, but the 4f levels that are left out, above all Pr's and Tb's, can really lie inside a wide gap, and make the real one narrower still."], "values": {"refractive_index_at_long_wavelengths": 2.16, "electronic_permittivity": 4.65, "refractive_index_at_589_nm": 2.22, "refractive_index_at_589_nm_by_polarisation": {"across c": 2.22, "along c": 2.23}, "birefringence_at_long_wavelengths": 0.007, "birefringence_at_589_nm": 0.01, "abbe_number": 24, "onset_of_direct_absorption_at_1_per_μm_eV": 3.99, "onset_above_band_gap_eV": 0.36, "onset_of_direct_absorption_at_10_per_μm_eV": 4.51, "direct_absorption_at_589_nm_per_μm": 0, "efficiency_of_an_ideal_solar_cell_0.5_μm_thick_by_direct_absorption_percent": 0.1}, "structure": {"origin_choice": 2, "cell": {"a": 11.568, "c": 13.473}, "sites": [["Er", "16g", 0.1723, 0.4223, 0.875], ["Er", "16h", 0, 0.0136, 0.3404], ["Si", "16h", 0, 0.1245, 0.0957], ["O", "8e", 0, 0.25, 0.1491], ["O", "16h", 0, 0.016, 0.1736], ["O", "32i", 0.1239, 0.1087, 0.041], ["S", "4a", 0, 0.75, 0.125], ["S", "4b", 0, 0.25, 0.375], ["S", "16f", 0.3542, 0, 0]], "relaxed_in": "r²SCAN", "starting_structure": "a measured one from the Crystallography Open Database"}, "ground_state": {"method": "r²SCAN", "program": "our DFT code", "energy_above_hull_meV_per_atom": 4, "magnetic_order_without_4f_moments": "none"}, "notes_on_the_results": {"notes": ["Every transition is moved up by 0.55 eV, which makes the least direct gap 3.64 eV, as in HSE06. That is also its band gap.", "The transition across r²SCAN's least direct gap, at Γ, is forbidden or nearly so: its Kane energy 2|p|²/m is under 0.01 eV. The first transition at that point whose mean Kane energy is 1 eV or more lies 0.92 eV higher.", "Direct absorption that is under 1 per μm, but can still matter in a thick piece, begins at the least direct gap of 3.64 eV.", "Some polarisation reaches 1 per μm at 3.91 eV, and at 4.18 eV all of them do, a spread of 0.27 eV. By axis, it is first reached at 4.18 eV across c and 3.91 eV along c.", "Up to 11 eV, the mean ε₂, smoothed by 0.1 eV, has a peak of 6.2 at 6.6 eV."]}, "run_times": {"this_property": ["Our DFT code, HSE06 single point with band energies (64 atoms, 2×2×2 k-mesh, bands at 2 k-points): 5.0 min on 32 vCPUs (AMD EPYC).", "Our DFT code, r²SCAN single point with independent-particle optics (64 atoms, 3×3×3 k-mesh, 495 bands, k·p interpolation between the k-points): 97 s on 16 vCPUs (AMD EPYC).", "Our DFT code, r²SCAN single point with independent-particle optics (64 atoms, 3×3×3 k-mesh, 1 k-point for the optics, 180 empty bands): 28 s on 16 vCPUs (AMD EPYC).", "Together these used 3.2 vCPU-hours."]}}